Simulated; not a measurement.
{"formula": "Hf4RuRh3", "space_group": "I4/mmm", "property": "orbital make-up of the electronic states", "method": {"name": "r²SCAN, with Löwdin's projections of the states", "program": "our DFT code", "known_error": "In our tests on 61 crystals, our DFT code and VASP agreed within 0.05 eV on a centre and 1 point on a share nine times in ten, but another choice of orbitals often changes a share by 10 to 60% of itself, and typically moves a centre by 0.1 eV, or by 0.3 for an early metal's d and 0.7 for a metal's p."}, "notes": ["Our DFT code projects the states on free atoms' orbitals, made orthogonal by Löwdin's method, and our own script averages over energy, so counts and shares are approximate.", "A shell's centre is the mean energy of the middle 80% of its filled states, over all its element's atoms, and its marks are the means around their 10% and 90% points. Its count includes its share of the bonds, so a formally empty shell has one too.", "Energies are from the Fermi level, and states are counted down to −12 eV, or −17 for Hf 5d. A shell may have gaps between its marks, so its centre is a mean and needn't be a level. Weight in a distant band can pull a mark far out, and the centre too.", "Densities of states are of both spins, and are converged to about 5%, except beside narrow peaks and in dips. Those at the Fermi level are averaged over about 0.1 eV, so beside a steep edge they take in its tail.", "The rest of the states lies in shells that aren't named, such as most elements' outer s, or in no orbital, as between the atoms. Most metals' empty p shells aren't projected on, so their neighbours' counts and shares take in part of that weight.", "These states are calculated without spin–orbit coupling, which would split Hf 5d."], "values": {"filled_shells": {"Hf 5d": {"electrons_per_atom": 2.8, "centre_eV": -3.32, "lower_mark_eV": -5.1, "upper_mark_eV": -0.8}, "Ru 4d": {"electrons_per_atom": 7.4, "centre_eV": -3.03, "lower_mark_eV": -4.8, "upper_mark_eV": -1.8}, "Rh 4d": {"electrons_per_atom": 8.3, "centre_eV": -3.49, "lower_mark_eV": -4.9, "upper_mark_eV": -1.8}}, "states_at_the_fermi_level_per_eV_per_atom": 0.7, "mean_states_per_eV_per_atom_in_ranges_from_the_fermi_level": {"−1.5 to 0 eV": 0.39, "−0.3 to 0 eV": 0.63, "0 to 0.3 eV": 0.83, "0 to 1.5 eV": 1.04}, "shares_at_the_fermi_level_percent": {"Hf 5d": 46, "Rh 4d": 33, "Ru 4d": 7, "the rest": 13}, "states_at_the_fermi_level_per_eV_per_atom_of_its_element": {"Hf 5d": 0.65, "Ru 4d": 0.39, "Rh 4d": 0.63}}, "structure": {"cell": {"a": 4.527, "c": 13.37}, "sites": [["Hf", "8g", 0, 0.5, 0.1247], ["Ru", "2a", 0, 0, 0], ["Rh", "2b", 0, 0, 0.5], ["Rh", "4e", 0, 0, 0.2447]], "relaxed_in": "r²SCAN", "starting_structure": "a calculated one from the Alexandria database"}, "ground_state": {"method": "r²SCAN", "program": "our DFT code", "energy_above_hull_meV_per_atom": 60, "magnetic_order": "none"}, "notes_on_the_results": {"notes": ["Within 1.5 eV of the Fermi level the density of states, per eV and atom and averaged over about 0.1 eV, is highest (1.30) at +1.05 eV. Within 1.5 eV of the Fermi level it is lowest (0.20) at −1.05 eV."]}, "run_times": {"this_property": ["Our DFT code, r²SCAN single point with density of states (8 atoms, 8×8×8 k-mesh, 15×15×15 k-mesh for the density of states): 47 s on 16 vCPUs (Intel Xeon)."]}}